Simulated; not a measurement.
{"formula": "GaTe", "space_group": "C2/m", "property": "point defect", "of": {"defect": "Sb on Te's site", "site": ["Te", "4i", 0.3395, 0, 0.3249]}, "method": {"name": "HSE06 supercell at one k-point, with the atoms held where r²SCAN+rVV10 left them after a search in PBEsol, and corrected for its size", "program": "VASP 6.6.1, with our DFT code for the band gap and the permittivities, and pydefect 0.10.1 for the correction", "known_error": "Only two deep acceptors' levels were checked, which were 0.06 and 0.13 eV deeper than measured."}, "notes": ["Charges from +1 to −1 were calculated, in a supercell of 48 atoms whose images lie 10.7 Å apart. There, at one mean-value k-point, away from Γ, VASP relaxed nine defect structures with PBEsol, and then, with r²SCAN+rVV10, the best at each charge that the defect held. A relaxation stops, often at its first step in the second functional, once it is predicted to gain under 4 meV more in the first or 8 meV in the second, and that gain is counted. One that runs out of steps may have up to 50 meV left. The size correction (after Kumagai and Oba) uses a static permittivity of 7.7 to 12.3 by axis. Of three sites it is on the one that is lowest at a charge of −1, by 0.10 and 0.12 eV in PBEsol. Its other charges were started only there, and on another site its levels may differ.", "Only the nearest neighbours are listed, so longer bonds may be left out.", "The remaining notes are on the crystal's structure and ground state.", "The gap in r²SCAN+rVV10 is typically 20 to 30% too narrow, by our tests."], "caution": "Some of these results are doubtful; see the notes after them.", "values": {"host_band_gap_eV": 1.68, "stable_charges": [0, -1], "transition_levels": [{"charges": "0/-1", "above_valence_band_eV": null, "below_conduction_band_eV": null}]}, "structure": {"cell": {"a": 17.595, "b": 4.084, "c": 10.543, "beta": 105.3}, "sites": [["Ga", "4i", 0.0629, 0, 0.0824], ["Ga", "4i", 0.2604, 0, 0.6986], ["Ga", "4i", 0.3623, 0, 0.583], ["Te", "4i", 0.0409, 0, 0.3253], ["Te", "4i", 0.3395, 0, 0.3249], ["Te", "4i", 0.345, 0, 0.9482]], "relaxed_in": "r²SCAN+rVV10", "starting_structure": "a measured one from the Crystallography Open Database"}, "ground_state": {"method": "r²SCAN+rVV10", "program": "our DFT code", "energy_above_hull_meV_per_atom": 0, "magnetic_order": "none"}, "notes_on_the_results": {"notes": ["VASP then ran HSE06 on three of the defect's structures and on the perfect cell, with the atoms held. Those are the states that were stable in r²SCAN or might become so, and the hybrid hasn't tested any other charge. The valence-band top is the perfect cell's highest level, moved by r²SCAN's step from its k-point to the true top, and the gap of 1.7 eV is HSE06's by our DFT code. These values leave out spin–orbit coupling, which narrows the ground state's gap by 0.05 eV.", "A carrier is widely spread in the hybrid. In so small a cell its exchange with itself and the size correction then make its level too deep, so that isn't settled. In our tests such acceptors came out 0.15 to 0.35 eV deeper than measured.", "As the Fermi level rises through the gap, the defect's charge goes from 0 to −1. (0/−1) isn't settled, and came out 0.22 eV above the valence-band top and 1.46 eV below the conduction-band bottom. No positive state was found to be stable in the gap (though the crossing (+1/0) lies only 0.07 eV inside the valence band).", "Counting from the valence-band top, the study from r²SCAN+rVV10's energies, in the same gap, has (0/−1) at 0.09 eV.", "At a charge of −1, it has 3 Ga at 2.63 Å, where Te had 3 Ga at 2.66 Å. At a charge of 0, with one unpaired electron, it has 3 Ga at 2.62 Å, where Te had 3 Ga at 2.66 Å.", "At a charge of 0 a carrier has a wide orbital, which in so small a cell gains up to 0.09 eV too much by exchange with itself, so it may be bound that much less."]}, "run_times": {"this_property": ["Our DFT code, r²SCAN single point, 2 runs (12 atoms): 7 s (36 k-points) and 12 s (120 k-points) on 4 vCPUs (AMD EPYC).", "Our DFT code, r²SCAN single point with band energies (12 atoms, 36 k-points, bands at 63 k-points): 13 s on 16 vCPUs (AMD EPYC).", "Our DFT code, r²SCAN single point with band energies, 4 runs (12 atoms): from 7 s (36 k-points, bands at 11 k-points) to 15 s (60 k-points, bands at 4 k-points) on 4 vCPUs (AMD EPYC), summing to 44 s.", "Our DFT code, HSE06 single point with band energies (12 atoms, 60 k-points, bands at 5 k-points): 2.7 min on 32 vCPUs (AMD EPYC).", "Our DFT code, r²SCAN DFPT Γ-point phonons, permittivity and Born charges with their ground state (12 atoms, 60 k-points, further k-points of its own for the field's response): 3.0 min on 16 vCPUs (AMD EPYC).", "pydefect, finite-size charge corrections, 10 runs: 1 to 4 s each on 4 vCPUs (AMD EPYC), summing to 23 s.", "Its runs, timed or not, include those on the perfect crystal, and the semilocal search for the defect's structures."]}}